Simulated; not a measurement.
{"formula": "Ba2RhH5", "space_group": "I4mm", "property": "band gap", "method": {"name": "HSE06, without phonons or spin–orbit coupling, but for the values that name the coupling", "program": "dft", "known_error": "In our tests on 13 compounds of Ru, Rh or Os without moments, to which it gave under 2.3 eV, HSE06's gap was always wider than the measured one, by 0.35 eV on average."}, "notes": ["Coordinates of k are in the reciprocal axes of the conventional cell."], "values": {"band_gap_eV": 0.82, "gap_type": "indirect", "valence_top_at": "zone-boundary point k = (0.5, 0.5, 0.5)", "conduction_bottom_at": "zone-boundary point k = (0, 0, 1)", "least_direct_gap_eV": 0.93, "least_direct_gap_at": "zone-boundary point k = (0.5, 0.5, 0.5)", "band_gap_with_spin_orbit_eV": 0.81}, "structure": {"cell": {"a": 5.635, "c": 8.169}, "sites": [["Ba", "4b", 0, 0.5, 0], ["Rh", "2a", 0, 0, 0.2416], ["H", "2a", 0, 0, 0.017], ["H", "8c", 0.2108, 0.2108, 0.2524]], "relaxed_in": "r²SCAN", "starting_structure": "a calculated one, made by putting other elements into a structure from the Materials Project or the Crystallography Open Database and relaxing it with the learned potential PET-OMat"}, "ground_state": {"method": "r²SCAN", "program": "dft", "energy_above_hull_meV_per_atom": 0, "band_gap_eV": 0.53, "magnetic_order": "none"}, "notes_on_the_results": {"notes": ["The gap with spin–orbit coupling is HSE06's, less the 0.01 eV that the coupling takes from the gap in r²SCAN on this structure."]}, "run_times": {"this_property": ["HSE06 single point with band energies (8 atoms, 5×5×5 k-mesh, bands at 4 k-points): 15 s on 16 vCPUs (AMD EPYC).", "HSE06 single point (8 atoms, 5×5×5 k-mesh): 10 s on 16 vCPUs (AMD EPYC).", "r²SCAN+SOC single point with band energies (8 atoms, 5×5×5 k-mesh, with a search for the band edges over many further k-points): 10 s on 16 vCPUs (AMD EPYC).", "Together these used 9.3 vCPU-minutes.", "Of these, the runs added for a study of the band edges with spin–orbit coupling (methods run: r²SCAN+SOC) used 2.7 vCPU-minutes.", "A calculation may also rest on runs that weren't added for it."]}}